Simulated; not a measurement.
{"formula": "Y2TeO6", "space_group": "P2_12_12_1", "property": "band gap", "method": {"name": "HSE06, without phonons or spin–orbit coupling, but for the values that name the coupling", "program": "dft"}, "notes": ["The change that spin–orbit coupling makes to the gap is from HSE06 made self-consistent with it.", "Coordinates of k are in the reciprocal axes of the conventional cell."], "caution": "The crystal's structure or ground state is in some doubt; see the notes after the results.", "structure": {"cell": {"a": 5.264, "b": 9.074, "c": 9.944}, "sites": [["Y", "4a", 0.02, 0.1037, 0.4619], ["Y", "4a", 0.0381, 0.2173, 0.8649], ["Te", "4a", 0.0386, 0.4949, 0.352], ["O", "4a", 0.0858, 0.8452, 0.0289], ["O", "4a", 0.1676, 0.9482, 0.2985], ["O", "4a", 0.1824, 0.6402, 0.8214], ["O", "4a", 0.1874, 0.6402, 0.2386], ["O", "4a", 0.2321, 0.1139, 0.0701], ["O", "4a", 0.2428, 0.5853, 0.4944]], "relaxed_in": "r²SCAN", "starting_structure": "a measured one from the Crystallography Open Database"}, "values": {"band_gap_eV": 5.26, "gap_type": "indirect", "valence_top_at": "zone-boundary point k = (0, 0, 0.5)", "conduction_bottom_at": "Γ", "least_direct_gap_eV": 5.3, "least_direct_gap_at": "Γ", "band_gap_with_spin_orbit_eV": 5.26, "least_direct_gap_with_spin_orbit_eV": 5.3}, "ground_state": {"method": "r²SCAN", "program": "dft", "energy_above_hull_meV_per_atom": 0, "band_gap_eV": 4.12, "band_gap_with_spin_orbit_eV": 4.13, "magnetic_order": "none"}, "notes_on_the_results": {"notes": ["The remaining notes are on the crystal's structure and ground state.", "Learned potentials relaxed some other structures of this formula and put them higher, and DFT didn't calculate them, so one may still be lower."], "on_the_method": {"known_error": "In our tests on crystals other than halides to which it gave 4 to 6 eV, HSE06 missed 14 measured band gaps by 0.4 eV on average, nearly always too narrow, and 28 edges of absorption by as much, either way."}}, "run_times": {"this_property": ["HSE06 single point with band energies, 2 runs (36 atoms): 48 s (12 k-points, bands at 1 k-point) and 50 s (8 k-points, bands at 2 k-points) on 16 vCPUs (AMD EPYC).", "HSE06+SOC single point with band energies (36 atoms, 8 k-points, bands at 2 k-points): 4.5 min on 32 vCPUs (AMD EPYC).", "Together these used 2.8 vCPU-hours."]}}